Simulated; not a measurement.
{"fragment": "H2O", "formula": "H2O", "face": "CoAl(110)", "about": "Part of a network of reactions for the thermal atomic layer deposition of CoAl on itself. The slab was cut from the crystal at rev-vdW-DF2's lattice (a = 2.839 Å), and is 6.2 Å thick, with its lowest 50% of atoms held and Al and Co outermost. It's the face that NiAl and RhAl have lowest in rev-vdW-DF2, and its surface energy is 5% above that of CoAl's own lowest, (210), at the middle of the film's range of chemical potentials. In rev-vdW-DF2's tests of this slab with Cl, CO and an adatom, a finer k-mesh than the energies' moved an energy of adsorption by up to 0.02 eV (0.8%), a wider cell (where the site was the same) by 0.006 eV (0.3%), and more held layers by 0.04 eV (1.9%), where the percentages are of those energies' mean size. The clean slab has no moment in rev-vdW-DF2, but r²SCAN+rVV10 has a magnetic state that is 41 meV an atom lower, which isn't used.", "method": "Plane-wave PAW DFT. rev-vdW-DF2 made the structures and vibrations, from starts that learned potentials proposed, and r²SCAN+rVV10, optB88-vdW and RPBE are single points on those structures. optB88-vdW is close kin to rev-vdW-DF2, so their agreement shows little, and RPBE has no dispersion, so it binds large fragments too weakly. A star marks what is adsorbed. Each fragment is alone in its cell on a clean face, where a film that grows is crowded and rough. Energies are electronic, with no zero-point energy unless they say so. The slab is Al32Co32, with its lowest 32 atoms held, in a cell of 0.91 nm² by 22.5 Å, with a dipole correction. Its k-mesh is 2×2 shifted for structures and 3×3 shifted for energies, which are extrapolated from a Gaussian smearing of 0.2 eV. Each energy had a search for lower electronic states. rev-vdW-DF2's also tested for a magnet, and the other methods have spin only where it found one. Free molecules and solids were relaxed in rev-vdW-DF2 too, in cells and meshes of their own, and each method has one cutoff for them and the slab. Atoms count as bonded within 1.22 times the sum of their covalent radii plus 0.1 Å, and hollows of different stacking aren't told apart. Wavenumbers are with the slab held still, so by the reduced mass the stretch of a bond to one of its atoms is too low, by up to about half where that atom is much the lighter.", "search": "The learned potential PET-MAD relaxed 32 starts, which were made by docking it at random sites. It then tried 16 changes to the lowest. Another learned potential relaxed 96 more starts. DFT relaxed 4 of the proposed structures.", "known_errors": ["Against 9 binding energies of H, O and small molecules on Ru, Rh and Ir, derived from measurements, the mean absolute error was 0.33 eV (29% of the mean size) in rev-vdW-DF2, 0.49 (43%) in r²SCAN+rVV10, 0.33 (29%) in optB88-vdW and 0.29 (25%) in RPBE. In rev-vdW-DF2, all of them were too strong. RPBE's error is mostly that of NH₃ and two alkanes, which it binds too weakly or not at all. In rev-vdW-DF2, 7 differences between them of over 0.2 eV (0.61 on average) were 25% off, and 100% had the right sign. So rev-vdW-DF2 missed our pass mark (0.2 eV and 25%, with differences under 50% off and 85% right in sign). Trends between faces are barely tested. No measured case had a halogen, a precursor or a large ligand, or was on Mo or a compound.", "A random 75 early fragments were searched again, about three times as hard and from another seed. In rev-vdW-DF2 that found a state over 0.1 eV lower (3% of a mean formation energy) in 6 of them, by at most 0.8 eV. The larger ones among them had had about 50 to 65 starts on PET-MAD, where later ones have 112."], "adsorption_energy_eV": {"reaction": "H2O(g) → H2O*", "rev-vdW-DF2": -0.45, "r²SCAN+rVV10": -0.48, "optB88-vdW": -0.47, "RPBE": -0.12, "range": "0.36 eV, 95% of their mean size (0.03 eV without RPBE)", "signs": "agree"}, "desorption": {"about": "Whole, by detailed balance with an ideal gas, assuming that every collision sticks with no barrier, on 15 sites a nm². It may react sooner. The adsorbate's atoms vibrate harmonically on a rigid slab, with imaginary modes and those under 50 cm⁻¹ raised to that, which understates the entropy of what is loosely bound.", "°C": [200, 300, 400], "rev-vdW-DF2_zero_point_change_on_adsorbing_eV": 0.07, "free_energy_of_adsorption_at_10_Pa_eV": {"rev-vdW-DF2": [0.61, 0.82, 1.02], "r²SCAN+rVV10": [0.58, 0.79, 0.99], "optB88-vdW": [0.6, 0.81, 1.01]}, "log10_rate_constant_per_s": {"rev-vdW-DF2": [10.8, 11.4, 11.9], "r²SCAN+rVV10": [10.5, 11.2, 11.6], "optB88-vdW": [10.6, 11.3, 11.8], "range": [0.3, 0.2, 0.3]}, "unbound_at_this_structure_or_too_weakly_bound_for_a_rate_in": ["RPBE"]}, "in_rev-vdW-DF2": {"bonded": "O to 1 Al", "bonds_to_the_slab_Å": {"O1–Al(s)": [2.11]}, "own_bonds_Å": {"O1–H2": 0.98, "O1–H3": 0.98}, "bader_charge_e": -0.09, "bader_charges_e": {"O1": -1.23, "H2": 0.57, "H3": 0.57}, "work_function_eV": {"clean": 5.0, "with_it": 4.35}, "largest_move_of_a_slab_atom_Å": 0.17, "wavenumbers_cm-1": "64 93 149 214 465 541 1535 3498 3601", "poses_and_their_eV_above_it_on_the_structures_mesh": [["O to 1 Al", 0.0], ["O to 1 Co", 0.05]], "structure_Å": "O1 0.00 0.00 2.28; H2 -0.34 0.88 2.56; H3 0.94 -0.04 2.55; Al(s) -0.05 -0.06 0.17"}, "run_times": ["a search for a fragment's poses with the learned potential PET-MAD (67 atoms): 130 s on 16 vCPUs (AMD EPYC).", "relaxations with a learned potential, and not DFT (67 atoms): 5 s on one shared H100.", "rev-vdW-DF2 relaxation of a slab, 5 runs (64 to 67 atoms): 17 to 267 s each on 16 vCPUs (AMD EPYC, Intel Xeon).", "rev-vdW-DF2 single point on a slab, with a search for lower electronic states, 4 runs (64 to 67 atoms): 11 to 409 s each on 16 vCPUs (AMD EPYC).", "r²SCAN+rVV10 single point on a slab, with a search for lower electronic states, 2 runs (64 to 67 atoms): 62 to 123 s each on 16 vCPUs (AMD EPYC).", "optB88-vdW single point on a slab, with a search for lower electronic states, 2 runs (64 to 67 atoms): 23 to 47 s each on 16 vCPUs (AMD EPYC).", "RPBE single point on a slab, with a search for lower electronic states, 2 runs (64 to 67 atoms): 15 to 33 s each on 16 vCPUs (AMD EPYC).", "rev-vdW-DF2 force constants of an adsorbate by finite differences in the DFT code (67 atoms): 209 s on 16 vCPUs (AMD EPYC)."]}